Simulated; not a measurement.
{"formula": "Ba4ScWReO12", "space_group": "R3m", "property": "Bader charges", "method": {"name": "r²SCAN, with Bader's analysis of the density", "program": "our DFT code", "known_error": "In our tests on over 100 crystals, our DFT code's and VASP's mean charges of an element differed by 0.01 e in the median, and by about 0.3 e at most, in perchlorates, where our DFT code's match a calculation with all the electrons."}, "notes": ["Sites are numbered by element in the order of the structure's list, and are given only where an element's atoms differ by 0.05 e or more.", "A Bader charge is not an oxidation state: in a salt it's usually smaller, and in an alloy it also counts how the atoms share the space.", "Our own script averages the atoms' charges, and gives any maximum of the density on a bond between two like atoms of a non-metal or metalloid to those atoms.", "The values leave out spin–orbit coupling.", "The remaining notes are on the crystal's structure and ground state.", "The gap in r²SCAN is typically 20 to 30% too narrow, by our tests."], "structure": {"cell": {"a": 5.762, "c": 27.942}, "sites": [["Ba", "3a", 0, 0, 0], ["Ba", "3a", 0, 0, 0.155], ["Ba", "3a", 0, 0, 0.4201], ["Ba", "3a", 0, 0, 0.5817], ["Sc", "3a", 0, 0, 0.2913], ["W", "3a", 0, 0, 0.7109], ["Re", "3a", 0, 0, 0.8697], ["O", "9b", 0.1565, 0.8435, 0.9124], ["O", "9b", 0.1591, 0.8409, 0.744], ["O", "9b", 0.1733, 0.8267, 0.3319], ["O", "9b", 0.1781, 0.8219, 0.5027]], "relaxed_in": "r²SCAN", "starting_structure": "a calculated one from the Materials Project"}, "values": {"mean_charges_e": {"Ba": 1.62, "Sc": 2.09, "W": 3.09, "Re": 3.08, "O": -1.23}, "charges_of_unlike_sites_e": {"Ba1": 1.59, "Ba2": 1.65, "Ba3": 1.63, "Ba4": 1.61, "O1": -1.28, "O2": -1.2, "O3": -1.35, "O4": -1.08}, "mean_basin_volumes_Å3": {"Ba": 21.7, "Sc": 8.3, "W": 8.6, "Re": 8.6, "O": 13.0}}, "ground_state": {"method": "r²SCAN", "program": "our DFT code", "energy_above_hull_meV_per_atom": 0, "magnetic_order": "none"}, "run_times": {"this_property": ["Our DFT code, r²SCAN single point with Bader charges (19 atoms, 196 k-points): 25 s on 4 vCPUs (AMD EPYC)."]}}